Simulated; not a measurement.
{"formula": "RhIrPd2", "space_group": "R3m", "property": "electric field gradients and quadrupole couplings", "method": {"name": "r²SCAN", "program": "our DFT code", "known_error": "These runs use's own PAW data, which differ from the ground state's."}, "notes": ["The gradients are for atoms at rest. Vzz is the tensor's principal value of largest size. A coupling is the size of eQVzz/h, for the isotope's tabulated quadrupole moment Q (Stone, IAEA, INDC(NDS)-0833, 2021). A site's number counts its element's sites in the structure's order.", "Spin–orbit coupling is left out, which can move the gradients at and beside Ir. In our tests it moved some heavy elements' by next to nothing, and Bi's in Bi₂Se₃ by over half."], "caution": "Some of these results are doubtful; see the notes after them.", "structure": {"cell": {"a": 2.731, "c": 26.796}, "sites": [["Rh", "3a", 0, 0, 0], ["Ir", "3a", 0, 0, 0.254], ["Pd", "3a", 0, 0, 0.4177], ["Pd", "3a", 0, 0, 0.8364]], "relaxed_in": "r²SCAN", "starting_structure": "a calculated one from the Alexandria database"}, "values": {"sites": {"Rh": {"Vzz_1e21_V_per_m2": 1.21, "asymmetry": 0.0}, "Ir": {"Vzz_1e21_V_per_m2": 6.93, "asymmetry": 0.0, "Vzz_axis": "along c", "isotope": "191Ir", "quadrupole_coupling_size_MHz": 137, "highest_NQR_line_MHz": 68.3}, "Pd1": {"Vzz_1e21_V_per_m2": 2.07, "asymmetry": 0.0, "isotope": "105Pd", "quadrupole_coupling_size_MHz": 33.1, "highest_NQR_line_MHz": 9.92}, "Pd2": {"Vzz_1e21_V_per_m2": 2.08, "asymmetry": 0.0, "isotope": "105Pd", "quadrupole_coupling_size_MHz": 33.3, "highest_NQR_line_MHz": 9.98}}}, "ground_state": {"method": "r²SCAN", "program": "our DFT code", "energy_above_hull_meV_per_atom": 76, "magnetic_order": "none"}, "notes_on_the_results": {"notes": ["By Löwdin's projections in our DFT code, Ir's d orbitals hold 7.83 electrons, and dxy + dx²−y² − (dxz + dyz)/2 − dz² is 0.00, with z along the axis of Vzz. These counts move charge from anions to cations, so they compare only between sites with like neighbours, and to about 0.03 electron. A positive imbalance makes Vzz more positive, but uneven p orbitals, which aren't counted, often outweigh it.", "The gradient at Pd1 and Pd2 is what is left of large parts that cancel. In our repeats of gradients over 0.3 × 10²¹ V/m² that passed our other checks, our DFT code's and VASP's sizes differed by over a quarter at 3 of 36 sites of Pd.", "The gradient at Ir is less sure than the known error says.", "At Rh, Pd1 and Pd2, a coarser mesh of k-points may change the gradient by up to a quarter, or by 0.04 × 10²¹ V/m² where it is small."]}, "run_times": {"this_property": ["Our DFT code, r²SCAN single point with electric field gradients (4 atoms, 21,296 k-points): 2.1 min on 4 vCPUs (Intel Xeon).", "Our DFT code, r²SCAN single point with electric field gradients on a coarser k-mesh as a check (4 atoms, 6,912 k-points): 43 s on 4 vCPUs (Intel Xeon).", "Our DFT code, r²SCAN single point (4 atoms, 3,456 k-points): 69 s on 4 vCPUs (Intel Xeon).", "Together these used 16 vCPU-minutes."]}}